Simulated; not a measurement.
{"formula": "LiGdCu2P2", "space_group": "P-3m1", "property": "optical response and colour of a metal", "method": {"name": "r²SCAN", "program": "dft", "known_error": "In our tests on 21 metals, its reflectance near 633 nm missed the measured one by 4 percentage points in the median, but by 19 to 28 in copper, TiN and AuAl₂, and in an earlier test by 38 in VN."}, "notes": ["The spectrum is that of independent particles, without local fields or spin–orbit coupling. The free electrons' damping isn't calculated, but taken as 0.1 eV. The transitions between bands are smeared by 0.1 eV, and their lifetimes, which would smooth peaks and dips, are left out.", "A reflectance is a flat surface's at normal incidence, and the colour is that of its mirror reflection in daylight. They and ε are means over polarisations. The film is free-standing and has that mean ε, and the sunlight is AM1.5G. The sphere is far smaller than the wavelength, and a value for a range is a mean over photon energy.", "r²SCAN puts the filled d bands of Cu too high, so any transitions from them begin too low, in a true metal by some tenths of an eV. These are the figures of the magnetic order that is given, and can change much with that order. The plasma energy and colour can be far off if the moments are false. r²SCAN misplaces the f levels of Gd, so the transitions from or to them are unreliable.", "The lowest plasmon is taken as the first energy at which ε₁ rises through zero with an ε₂ under 2, or under 5 if that zero is sharp. The strongest peak of energy loss can lie far higher. Over 8 eV ε₁ often grazes zero, so the plasmon can be many eV wide, and another zero could have counted. Its energy hasn't been tested against measurement.", "The remaining notes are on the crystal's structure and ground state.", "r²SCAN can choose the wrong magnetic order in a metal."], "caution": "The crystal's structure or ground state is in some doubt; see the notes after the results.", "values": {"unscreened_plasma_energy_of_free_electrons_eV": 1.75, "least_unscreened_plasma_energy_over_polarisations_eV": 1.66, "polarisation_of_plasmon_and_onset": "along c", "lowest_plasmon_eV": 16.45, "interband_onset_eV": null, "reflectance_percent": {"450 nm": 41, "550 nm": 44, "633 nm": 45, "650 nm": 45}, "permittivity_at_633_nm": {"ε1": 11, "ε2": 16}, "interband_ε2": {"0.5 eV": 2.1, "0.75 eV": 7.5, "1 eV": 13, "1.25 eV": 13, "1.5 eV": 15, "2 eV": 16, "3 eV": 12, "5 eV": 9.4}, "colour_CIELAB": {"L*": 72, "a*": 0, "b*": 3, "C*": 3}, "sunlight_absorbed_by_an_opaque_piece_percent": 56, "daylight_through_a_10_nm_film_percent": 28, "width_of_hyperbolic_range_eV": 0.0, "absorption_of_a_small_sphere_in_water_um2_per_um3": {"400 to 700 nm": 12, "700 to 1350 nm": 3.4}, "mean_interband_ε2_from_800_to_2500_nm": 11}, "structure": {"cell": {"a": 3.977, "c": 6.626}, "sites": [["Li", "1a", 0, 0, 0], ["Gd", "1b", 0, 0, 0.5], ["Cu", "2d", "1/3", "2/3", 0.1649], ["P", "2d", "1/3", "2/3", 0.7656]], "relaxed_in": "r²SCAN", "starting_structure": "a calculated one, made by putting other elements into a structure from the Materials Project or the Crystallography Open Database and relaxing it with the learned potential PET-OMat"}, "ground_state": {"method": "r²SCAN", "program": "dft", "energy_above_hull_meV_per_atom": 0, "magnetic_order": "ferromagnetic", "kind_of_order_is_decided_in_this_method": false}, "notes_on_the_results": {"notes": ["The free electrons' plasma energy is 1.75 eV (1.7 across c and 1.9 along c). The plasmon is given for light polarised along c, where the crystal conducts best. That polarisation's ε₁ first rises through zero at 0.35 eV, but with an ε₂ of 9.2 that is too damped to count as a plasmon. The lowest zero that is sharp, or has little loss, is the plasmon at 16.45 eV.", "Up to 8 eV, the mean ε₂ of the transitions between bands has a local peak of 16 at 1.8 eV. For light polarised along c, the ε₂ of the transitions between bands is already over 1 at 0.3 eV, the lowest energy that is looked at, so no onset is given. A clear window, in which it stays under 1 just above the plasmon, is looked for only where the plasmon lies under 5 eV.", "The absorption of a small sphere of it in water has no strong, clear peak between 0.5 and 5 eV, but rises to 48 μm² per μm³ by 5 eV. The sphere's plasmon needs ε₁ near −3.5 and a small ε₂.", "From 6.45 eV to 6.96 eV, ε₁ is negative for one polarisation and positive for another, and that is the widest of several such stretches. But to count as hyperbolic it has to be larger in size than ε₂ in both, and no such range is 0.05 eV wide. Within that stretch it comes nearest at 6.64 eV, where ε is −1.0 + 6.4i across c and 0.76 + 6.6i along c.", "The remaining notes are on the crystal's structure and ground state.", "The magnetic order is undecided, since the lowest states are too close to rank with confidence."]}, "run_times": {"this_property": ["r²SCAN single point with independent-particle optics (6 atoms, 1,176 k-points, 80 bands, k·p interpolation between the k-points, spin-polarised): 1.9 min on 4 vCPUs (Intel Xeon)."]}}